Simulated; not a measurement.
{"formula": "In4SnS8", "space_group": "R3m", "property": "electronic permittivity and Born charges", "method": {"name": "HSE06 perturbation theory, with the ions held, on the structure from r²SCAN", "program": "dft", "known_error": "In our tests of HSE06 on 19 crystals without moments, the electronic permittivity was typically 2% from the measured one, and at worst 35% too low."}, "notes": ["The indices and the reflectance, at normal incidence, hold well below the gap and above the vibrations, and the polarisability is by Clausius and Mossotti's relation. A single permittivity is a mean over directions, and the single index and the reflectance follow from the mean electronic permittivity. The principal indices are listed lowest first, and the birefringence is their spread.", "Tensors have x along a and y in the plane of a and b, and a Born tensor is that of the atom at its site's listed position, with a row for each direction of the field. An element's sites are numbered in the structure's order.", "The structure's stability wasn't tested in HSE06.", "The values leave out spin–orbit coupling."], "caution": "Some of these results are doubtful; see the notes after them.", "structure": {"cell": {"a": 7.594, "c": 18.581}, "sites": [["In", "3a", 0, 0, 0], ["In", "9b", 0.1541, 0.8459, 0.4657], ["Sn", "3a", 0, 0, 0.6203], ["S", "3a", 0, 0, 0.3831], ["S", "3a", 0, 0, 0.8668], ["S", "9b", 0.1543, 0.8457, 0.7147], ["S", "9b", 0.1715, 0.8285, 0.2159]], "relaxed_in": "r²SCAN", "starting_structure": "a calculated one from the Materials Project"}, "values": {"electronic_permittivity": 6.23, "refractive_index": 2.5, "principal_refractive_indices": [2.481, 2.481, 2.526], "birefringence": 0.045, "reflectance_below_the_gap": 0.183, "electronic_polarisability_Å3_per_formula_unit": 46.9, "electronic_permittivity_tensor": [[6.15, 0, 0], [0, 6.15, 0], [0, 0, 6.38]], "born_charges_e": [{"site": "In1", "mean": 3.47, "tensor": [[3.58, 0, 0], [0, 3.58, 0], [0, 0, 3.26]]}, {"site": "In2", "mean": 3.36, "tensor": [[3.83, -0.72, -0.5], [-0.72, 2.99, 0.29], [-0.58, 0.33, 3.26]]}, {"site": "Sn", "mean": 3.98, "tensor": [[3.39, 0, 0], [0, 3.39, 0], [0, 0, 5.17]]}, {"site": "S1", "mean": -1.79, "tensor": [[-1.96, 0, 0], [0, -1.96, 0], [0, 0, -1.44]]}, {"site": "S2", "mean": -2.48, "tensor": [[-2.12, 0, 0], [0, -2.12, 0], [0, 0, -3.21]]}, {"site": "S3", "mean": -2.61, "tensor": [[-3.02, 0.54, 0.15], [0.54, -2.39, -0.09], [0.19, -0.11, -2.42]]}, {"site": "S4", "mean": -1.81, "tensor": [[-1.53, -0.23, -0.19], [-0.23, -1.8, 0.11], [-0.22, 0.13, -2.09]]}]}, "ground_state": {"method": "r²SCAN", "program": "dft", "energy_above_hull_meV_per_atom": 19, "magnetic_order": "none"}, "notes_on_the_results": {"notes": ["Where the gap without exact exchange is narrow or closed, as it is here, HSE06's electronic permittivity can be far off.", "The remaining notes are on the crystal's structure and ground state.", "At its size, the gap in r²SCAN is typically 20 to 40% too narrow, by our tests, and can be under half the real one."]}, "run_times": {"this_property": ["HSE06 single point (13 atoms, 3×3×3 k-mesh): 19 s on 16 vCPUs (AMD EPYC).", "HSE06 DFPT permittivity and Born charges with their ground state (13 atoms, 3×3×3 k-mesh, 6×6×6 k-mesh for the field's response in a reduced basis, 8×8×8 k-mesh for the sum of the electric susceptibility, 2×2×2 k-mesh for the exact exchange in that response): 12 min on 32 vCPUs (AMD EPYC).", "Together these used 6.3 vCPU-hours."]}}